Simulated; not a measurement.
{"formula": "La2O2(O2)", "space_group": "C2/m", "property": "infrared spectrum", "method": {"name": "r²SCAN, from the harmonic vibrations at Γ and the Born charges", "program": "dft", "known_error": "In our tests of r²SCAN on 200 measured infrared and Raman lines of 41 crystals, half of the frequencies were within 1.6% and nine in ten within 7%, soft ones worst, but no intensity was compared with a measurement."}, "notes": ["By symmetry, the optical modes are 5Ag + 4Bg, seen in Raman spectra alone; and 2Au + 4Bu, seen in infrared spectra alone.", "Only a few kinds of bond are examined in naming a mode's motion, so it may also stretch others.", "The lines are at their harmonic, transverse frequencies. Stability away from Γ wasn't calculated. Intensities are areas, averaged over directions and for a mole of the formula as it's written. A relative one has the largest as 100, and is null where symmetry forbids the line. Brackets give the direction of the field that is absorbed. Only the main shares of the kinetic energy are given.", "The remaining notes are on the crystal's structure and ground state.", "The gap in r²SCAN is typically 20 to 30% too narrow, by our tests."], "caution": "Some of these results are doubtful; see the notes after them.", "values": {"infrared_active_lines": 6, "strongest_line_cm-1": 233, "its_intensity_km_per_mol": 1208, "total_intensity_km_per_mol": 4062, "highest_polar_longitudinal_frequency_cm-1": 537, "lines": [{"frequency_cm-1": 106, "symmetry": "Ag", "relative_intensity": null, "raman_active": true, "kinetic_energy": "La 99%"}, {"frequency_cm-1": 111, "symmetry": "Bg", "relative_intensity": null, "raman_active": true, "kinetic_energy": "La 98%"}, {"frequency_cm-1": 208, "symmetry": "Au (∥ b)", "relative_intensity": 36, "raman_active": false, "kinetic_energy": "O 88%", "motion": "shifts O₂ groups"}, {"frequency_cm-1": 212, "symmetry": "Bu (⊥ b)", "relative_intensity": 35, "raman_active": false, "kinetic_energy": "O 89%", "motion": "shifts O₂ groups"}, {"frequency_cm-1": 213, "symmetry": "Bg", "relative_intensity": null, "raman_active": true, "kinetic_energy": "O 100%", "motion": "turns O₂ groups"}, {"frequency_cm-1": 214, "symmetry": "Ag", "relative_intensity": null, "raman_active": true, "kinetic_energy": "La 96%"}, {"frequency_cm-1": 233, "symmetry": "Bu (⊥ b)", "relative_intensity": 100, "raman_active": false, "kinetic_energy": "O 83%, La 17%", "motion": "shifts O₂ groups"}, {"frequency_cm-1": 274, "symmetry": "Bu (⊥ b)", "relative_intensity": 62, "raman_active": false, "kinetic_energy": "O 92%"}, {"frequency_cm-1": 279, "symmetry": "Bg", "relative_intensity": null, "raman_active": true, "kinetic_energy": "O 99%", "motion": "turns O₂ groups"}, {"frequency_cm-1": 309, "symmetry": "Au (∥ b)", "relative_intensity": 87, "raman_active": false, "kinetic_energy": "O 94%", "motion": "stretches La–O"}, {"frequency_cm-1": 311, "symmetry": "Ag", "relative_intensity": null, "raman_active": true, "kinetic_energy": "O 99%"}, {"frequency_cm-1": 384, "symmetry": "Bg", "relative_intensity": null, "raman_active": true, "kinetic_energy": "O 99%", "motion": "stretches La–O"}, {"frequency_cm-1": 397, "symmetry": "Ag", "relative_intensity": null, "raman_active": true, "kinetic_energy": "O 96%"}, {"frequency_cm-1": 456, "symmetry": "Bu (⊥ b)", "relative_intensity": 16, "raman_active": false, "kinetic_energy": "O 99%"}, {"frequency_cm-1": 906, "symmetry": "Ag", "relative_intensity": null, "raman_active": true, "kinetic_energy": "O 100%", "motion": "stretches O–O"}]}, "structure": {"cell": {"a": 6.339, "b": 4.373, "c": 6.587, "beta": 93.94}, "sites": [["La", "4i", 0.1978, 0, 0.7335], ["O", "4g", 0, 0.3312, 0], ["O", "4i", 0.1787, 0, 0.3673]], "relaxed_in": "r²SCAN", "starting_structure": "a calculated one from the Alexandria database"}, "ground_state": {"method": "r²SCAN", "program": "dft", "energy_above_hull_meV_per_atom": 37, "magnetic_order": "none"}, "notes_on_the_results": {"notes": ["The second strongest line, at 309 cm⁻¹, is 87% as strong as the strongest, so a small error could make them change places.", "The Born charges, as means over directions and each element's atoms, are 4.09 for La and −2.04 for O. A line's dipole needn't follow from the mean Born charges, since their principal values run from −2.97 to −1.18 for O.", "The remaining notes are on the crystal's structure and ground state.", "The crystal lies 37 meV per atom above another structure of this formula, one built by analogy with a form of NdO₂, in space group C2/m too but with its atoms arranged differently."]}, "run_times": {"this_property": ["r²SCAN DFPT Γ-point phonons, permittivity and Born charges with their ground state (6 atoms, 108 k-points, further k-points of its own for the field's response): 11 s on 16 vCPUs (AMD EPYC)."]}}